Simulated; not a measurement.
{"formula": "Mg8Rh2Bi3", "space_group": "Cmmm", "property": "optical response and colour of a metal", "method": {"name": "r²SCAN", "program": "dft", "known_error": "In our tests on 21 metals, its reflectance near 633 nm missed the measured one by 4 percentage points in the median, but by 19 to 28 in copper, TiN and AuAl₂, and in an earlier test by 38 in VN."}, "notes": ["The spectrum is that of independent particles, without local fields or spin–orbit coupling. The free electrons' damping isn't calculated, but taken as 0.1 eV. The transitions between bands are smeared by 0.1 eV, and their lifetimes, which would smooth peaks and dips, are left out.", "A reflectance is a flat surface's at normal incidence, and the colour is that of its mirror reflection in daylight. They and ε are means over polarisations. The film is free-standing and has that mean ε, and the sunlight is AM1.5G. The sphere is far smaller than the wavelength, and a value for a range is a mean over photon energy.", "The lowest plasmon is taken as the first energy at which ε₁ rises through zero with an ε₂ under 2, or under 5 if that zero is sharp. The strongest peak of energy loss can lie far higher. Over 8 eV ε₁ often grazes zero, so the plasmon can be many eV wide, and another zero could have counted. Its energy hasn't been tested against measurement."], "values": {"unscreened_plasma_energy_of_free_electrons_eV": 3.29, "least_unscreened_plasma_energy_over_polarisations_eV": 2.08, "polarisation_of_plasmon_and_onset": "along c", "lowest_plasmon_eV": 12.92, "interband_onset_eV": null, "reflectance_percent": {"450 nm": 50, "550 nm": 56, "633 nm": 57, "650 nm": 57}, "permittivity_at_633_nm": {"ε1": -2.4, "ε2": 21}, "interband_ε2": {"0.5 eV": 42, "0.75 eV": 42, "1 eV": 34, "1.25 eV": 29, "1.5 eV": 25, "2 eV": 20, "3 eV": 13, "5 eV": 6.7}, "plasmonic_quality_−ε1/ε2_at_633_nm": 0.12, "colour_CIELAB": {"L*": 79, "a*": 0, "b*": 5, "C*": 5}, "sunlight_absorbed_by_an_opaque_piece_percent": 42, "daylight_through_a_10_nm_film_percent": 25, "width_of_hyperbolic_range_eV": 0.0, "absorption_of_a_small_sphere_in_water_um2_per_um3": {"400 to 700 nm": 17, "700 to 1350 nm": 5.2}, "mean_interband_ε2_from_800_to_2500_nm": 34}, "structure": {"cell": {"a": 9.13, "b": 13.88, "c": 4.724}, "sites": [["Mg", "4i", 0, 0.1822, 0], ["Mg", "4i", 0, 0.3775, 0], ["Mg", "8q", 0.2128, 0.1483, 0.5], ["Rh", "4j", 0, 0.2878, 0.5], ["Bi", "2c", 0.5, 0, 0.5], ["Bi", "4g", 0.1773, 0, 0]], "relaxed_in": "r²SCAN", "starting_structure": "a calculated one from the Alexandria database"}, "ground_state": {"method": "r²SCAN", "program": "dft", "energy_above_hull_meV_per_atom": 139, "magnetic_order": "none"}, "notes_on_the_results": {"notes": ["The free electrons' plasma energy is 3.29 eV (3.6 along a, 2.1 along b and 3.9 along c). The plasmon is given for light polarised along c, where the crystal conducts best. That polarisation's ε₁ first rises through zero at 1.71 eV, but with an ε₂ of 15 that is too damped to count as a plasmon. The lowest zero that is sharp, or has little loss, is the plasmon at 12.92 eV.", "For light polarised along c, the ε₂ of the transitions between bands is already over 1 at 0.3 eV, the lowest energy that is looked at, so no onset is given. A clear window, in which it stays under 1 just above the plasmon, is looked for only where the plasmon lies under 5 eV.", "At 633 nm, by axis, ε is −6.8 + 18i along a, −0.60 + 29i along b and 0.10 + 16i along c. Depending on the polarisation, it reflects 61% along a, 60% along b and 50% along c, a contrast of 11 points.", "The absorption of a small sphere of it in water has no strong, clear peak between 0.5 and 5 eV, but rises to 79 μm² per μm³ by 5 eV. The sphere's plasmon needs ε₁ near −3.5 and a small ε₂.", "From 0.33 eV to 1.96 eV, ε₁ is negative for one polarisation and positive for another, and that is the widest of several such stretches. But to count as hyperbolic it has to be larger in size than ε₂ in both, and no such range is 0.05 eV wide. Within that stretch it comes nearest at 1.04 eV, where ε is −10 + 49i along a, 23 + 27i along b and −15 + 26i along c."]}, "run_times": {"this_property": ["r²SCAN single point with independent-particle optics (13 atoms, 224 k-points, 112-point k-mesh for the optics, 175 bands, k·p interpolation between the k-points): 84 s on 4 vCPUs (AMD EPYC)."]}}